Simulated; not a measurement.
{"formula": "Ag4OF2", "space_group": "C2/m", "property": "surface energy and work function", "of": {"face": "(3 1 0)", "termination": "Ag, with F at 0.16 Å, Ag at 0.32 Å and O at 0.74 Å beneath it as cut"}, "method": {"name": "r²SCAN on a slab", "program": "dft", "known_error": "In our r²SCAN tests on four faces of Fe and Ni, work functions were 0.25 to 1.0 eV too low, and Fe's mean surface energy matched measurement; other magnets' are untested."}, "notes": ["The slab was started in the crystal's magnetic order, and no other was tried at the face.", "The surface stress is rough: in our test on one face of a metal, it went from 0.8 to 1.9 N/m with the mesh and the thickness.", "The cut breaks 19.3 Ag–Ag (2.93 to 3.07 Å), 14.5 Ag–F (2.44 to 2.59 Å) and 4.8 Ag–O (2.30 Å) bonds per nm², for the two new faces together.", "The slab is bare and stoichiometric. A learned potential (PET-OMat) chose its cut and starting positions, from which r²SCAN relaxed it. A reconstruction may have been missed, and no other thickness was tried.", "The remaining notes are on the crystal's structure and ground state.", "Without a U, r²SCAN can turn an insulating oxide or halide with moments into a metal."], "caution": "Some of these results are doubtful; see the notes after them.", "structure": {"cell": {"a": 12.946, "b": 3.073, "c": 5.554, "beta": 115.11}, "sites": [["Ag", "4i", 0.1025, 0, 0.444], ["Ag", "4i", 0.3923, 0, 0.1025], ["O", "2a", 0, 0, 0], ["F", "4i", 0.2525, 0, 0.2594]], "relaxed_in": "r²SCAN", "starting_structure": "a calculated one from the Alexandria database", "slab": {"atoms": 70, "thickness_A": 12.1, "surface_cell": {"a": 7.95, "b": 11.11, "gamma": 69.8}}}, "values": {"surface_energy_J_per_m2": 0.44, "work_function_eV": 6.16, "tensile_surface_stress_averaged_over_directions_N_per_m": 0.5, "outer_atoms_move_out_from_slab_middle_A": {"Ag": -0.14}}, "ground_state": {"method": "r²SCAN", "program": "dft", "energy_above_hull_meV_per_atom": 52, "magnetic_order": "antiferromagnetic"}, "notes_on_the_results": {"notes": ["Relaxing moves F atoms by up to 1.0 Å, so the values are of a face that has rearranged, and may no longer end as it was cut.", "The remaining notes are on the crystal's structure and ground state.", "DFT often gives a metal weak moments that the real one lacks, so this one's may not be real."]}, "run_times": {"this_property": ["The learned potential PET-OMat, first guess at the structure, which DFT may not use (14 atoms): 8 s on 4 vCPUs (AMD EPYC).", "The learned potential PET-OMat, screening and relaxations of candidate slabs, 4 runs: from 2.8 min (at most 96 atoms, 1 face) to 9.8 min (at most 96 atoms, 14 faces) on 16 vCPUs (AMD EPYC), summing to 20 min.", "r²SCAN relaxation in a fixed cell, 6 runs (spin-polarised, cell with vacuum): from 34 s (28 atoms, 48 k-points, 4 steps) to 11 min (70 atoms, 20 k-points, 10 steps) on 16 vCPUs, summing to 30 min.", "r²SCAN single point, 7 runs (spin-polarised): from 59 s (14 atoms, 945 k-points) to 5.5 min (70 atoms, 35 k-points, cell with vacuum) on 16 vCPUs, summing to 18 min.", "Together these used 18 vCPU-hours.", "These runs were for 4 cuts of its faces together."]}}